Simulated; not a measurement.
{"molecule": "Ti(NH2)2", "what": "The cross section and rate for the ionisation of diamidotitanium by electrons, with its polarisability, in the gas", "formula": "H4N2Ti", "ligands": {"NH2": "amido"}, "about": "Each species is calculated as one molecule in vacuum, in its lowest form found. Molecules are chosen to fill series, and some have never been made.", "series": ["The ions of M(NH2)2, in the gas", "The ions of Ti(NH2)X, in the gas", "The ions of TiX2, in the gas", "The ions of TiCp₂₋ₙ(NH2)ₙ, in the gas", "The ions of TiF₂₋ₙ(NH2)ₙ, in the gas", "The ions of TiClₙ(NH2)2, in the gas", "The ions of TiCl₂₋ₙ(NH2)ₙ, in the gas", "The ions of Ti(NH2)ₙ, in the gas", "The ions of Ti(NH2)2(NMe2)ₙ, in the gas", "The ions of Ti(NH2)₂₋ₙ(NMe2)ₙ, in the gas"], "method": {"structure": "The lowest form found of the neutral, a triplet, from starts that the learned potential OrbMol-v2 proposed. It was relaxed in ωB97X-D3(BJ), in PySCF.", "cross_section": "The binary-encounter-Bethe (BEB) model of Kim and Rudd (Phys. Rev. A 50, 3954), a formula with no fitted constant, on the binding and kinetic energies of Hartree–Fock orbitals from PySCF 2.15.1. Those are in def2-TZVP. The level with the largest share (97%) of the orbital that ωB97X-D3(BJ)'s ion lacks is moved to ωB97M-V's vertical ionisation energy, as is any that lies above that, and the others keep Hartree–Fock's energies, which are often too deep. The rates depend strongly on those levels, so they're rougher than the peak. It's the total over all the ions that a collision gives, but leaves out excitation followed by autoionisation. Orbitals of like energies are listed together. Atoms beyond Ne have that basis uncontracted, and SBKJC core potentials, after Huo and Kim (Chem. Phys. Lett. 319, 576). Ionisation from those cores is left out.", "on_G₀W₀'s_levels": "The same sum, on ωB97X-D3(BJ)'s orbitals in that basis, with their binding energies from PySCF's G₀W₀ (density-fitted, by analytic continuation), and with no level moved. Each estimates a band of the photoelectron spectrum, without spin–orbit coupling, though beyond about 20 eV a real band often breaks up into satellites. Levels that DFT puts deeper than 40 eV only keep DFT's energies, and are marked so. A level's make-up is Löwdin's, in the free atoms' orbitals. Each spin has levels of its own, which only roughly stand for the ion's multiplets.", "dipole_and_polarisability": "ωB97M-V without its VV10 term, in PySCF, with all electrons in x2c-TZVPPall and diffuse functions. The polarisability is the electronic part alone, from the dipole in small static fields."}, "checks_against_measurements": ["On 1 measured peak cross section of a transition metal's compound, BEB on Hartree–Fock's levels is off by 0.30 Å² (2.0%), but that is too few to judge. BEB on G₀W₀'s levels is off by 9.7%.", "The rates, and the cross sections away from the peak, aren't checked.", "On 23 measured first photoelectron bands of transition metals' compounds (mostly closed shells), G₀W₀ is off by a mean of 0.25 eV (2.6%) and at most 0.7 eV, which passes the limit of 5% that was set beforehand. Their deeper levels aren't checked.", "On 16 measured polarisabilities (of hydrides, halides, three metallocenes and OsO4), ωB97M-V is off by a mean of 0.31 Å³ (3.6%), which passes the limit of 6% that was set beforehand, as do its trends. It had no case like this one, so this counts as unchecked."], "vertical_ionisation_energy_eV": {"ωB97M-V": 6.45, "PBE0-D3(BJ)": 6.48, "r²SCAN-D4": 6.48, "B2GP-PLYP-D3(BJ)": 6.46, "CCSD(T)": 6.5}, "Hartree–Fock_orbitals_[binding_eV,kinetic_eV,electrons]": [[7.3, 41.5, 1, "moved to the ionisation energy"], [9.8, 36.7, 1], [10.1, 38.7, 2], [10.4, 39.5, 1], [11.3, 103.0, 1], [13.3, 47.4, 2], [14.3, 44.4, 2], [16.5, 34.7, 4], [29.1, 50.2, 4], [47.4, 65.2, 3], [50.7, 65.3, 3], [77.8, 37.0, 1], [80.6, 37.1, 1], [421.7, 601.9, 4]], "BEB_cross_section_Å²": {"8 eV": 0.243, "10 eV": 0.552, "12 eV": 1.25, "15 eV": 2.39, "20 eV": 4.38, "30 eV": 6.96, "50 eV": 8.99, "70 eV": 9.45, "100 eV": 9.23, "200 eV": 7.43, "500 eV": 4.44, "1000 eV": 2.71}, "its_peak": {"eV": 74, "Å²": 9.46}, "BEB_rate_coefficient_for_Maxwellian_electrons_m³_per_s": {"kT = 2 eV": {"value": 7.9e-16, "with_the_methods'_highest_and_lowest_ionisation_energies": [7.7e-16, 7.9e-16]}, "kT = 3 eV": {"value": 4e-15, "with_the_methods'_highest_and_lowest_ionisation_energies": [3.9e-15, 4e-15]}, "kT = 5 eV": {"value": 1.8e-14, "with_the_methods'_highest_and_lowest_ionisation_energies": [1.8e-14, 1.8e-14]}, "kT = 10 eV": {"value": 7.6e-14, "with_the_methods'_highest_and_lowest_ionisation_energies": [7.6e-14, 7.6e-14]}}, "on_G₀W₀'s_levels": {"G₀W₀_levels_[binding_eV,kinetic_eV,electrons,make-up]": [[6.4, 49.0, 1, "47% Ti 4s, 46% Ti 3d"], [7.4, 100.5, 1, "94% Ti 3d"], [9.1, 39.6, 2, "94% N 2p"], [9.4, 42.3, 2, "82% N 2p"], [12.0, 50.7, 2, "74% N 2p"], [12.8, 45.9, 2, "70% N 2p"], [15.6, 35.6, 4, "64% N 2p, 32% H 1s"], [25.2, 51.0, 4, "62% N 2s, 30% H 1s"], [41.7, 64.5, 3, "99% Ti 3p", "DFT's"], [43.3, 64.8, 3, "99% Ti 3p", "DFT's"], [67.0, 36.6, 1, "98% Ti 3s", "DFT's"], [68.4, 36.7, 1, "98% Ti 3s", "DFT's"], [390.6, 601.4, 4, "100% N 1s", "DFT's"]], "BEB_cross_section_Å²": {"8 eV": 0.253, "10 eV": 0.836, "12 eV": 1.72, "15 eV": 3.17, "20 eV": 5.44, "30 eV": 8.26, "50 eV": 10.5, "70 eV": 10.9, "100 eV": 10.6, "200 eV": 8.51, "500 eV": 5.06, "1000 eV": 3.09}, "its_peak": {"eV": 72, "Å²": 10.9}, "BEB_rate_coefficient_for_Maxwellian_electrons_m³_per_s": {"kT = 2 eV": 1e-15, "kT = 3 eV": 5.2e-15, "kT = 5 eV": 2.3e-14, "kT = 10 eV": 9.3e-14}, "agreement": "Its first level, at 6.44 eV, is within 1% of ωB97M-V's vertical ionisation energy. Its peak is 15% above that on Hartree–Fock's levels, and its rate at kT = 3 eV is 30% above theirs."}, "in_ωB97M-V": {"dipole_moment_D": 0.73, "mean_polarisability_Å³": 12.3}, "atoms_in_ωB97X-D3(BJ)_Å": "Ti 0.000 0.000 0.000; N 1.662 -0.206 0.951; H 2.021 0.352 1.714; H 2.348 -0.924 0.744; N -1.392 1.318 0.180; H -2.235 1.338 -0.385; H -1.432 2.100 0.820", "run_times": ["ωB97X-D3(BJ) relaxations of a neutral species, with its vibrations, and its single points in four functionals and with spin–orbit coupling, and its ions at that structure, its Hartree–Fock orbitals and its dipole in small fields, in PySCF (7 atoms): 791 s on 4 vCPUs (AMD EPYC).", "ωB97X-D3(BJ) single points of a neutral and its cation, with the neutral's Hartree–Fock orbitals and G0W0 levels, in PySCF (7 atoms): 64 s on 4 vCPUs (Intel Xeon)."]}